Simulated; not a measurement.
{"formula": "KNpO2(CO3)", "space_group": "P6_3/mmc", "property": "effective masses", "method": {"name": "r²SCAN without spin–orbit coupling or phonons, as the bare bands' conductivity masses, averaged over each edge's carriers at 300 K", "program": "The DFT code and BoltzTraP2 26.3.1"}, "notes": ["A carrier's mass is the harmonic mean over directions.", "The distance to the next band is the least at one k-point, among the states within 0.1 eV of the edge.", "The masses are averaged over magnetic domains.", "The moments are held in their order, which a real crystal may have lost at 300 K. Another order, even of nearly the same energy, can halve or double a heavy mass.", "Values are capped at 50 mₑ. A heavier mass is only rough, and the interpolation's noise can make it far too light.", "In reality an actinide's 5f bands are much changed by spin–orbit coupling and by correlation, which are left out, so the figures for any edge that is made of them are only a rough guide.", "The remaining notes are on the crystal's structure and ground state.", "A partly filled 5f shell has several states in r²SCAN, and a calculation can end in one that is up to 0.1 eV per atom above the lowest, with another gap and another ranking of the magnetic orders.", "The ground state's moments on neptunium are the spins alone, without the orbital moments that spin–orbit coupling brings. The real moments on neptunium, and their order, may be quite different, or they may vanish.", "r²SCAN puts the filled 5f levels of neptunium too high and the empty ones too low, so the real gap may be much wider than r²SCAN's, as it was by 1.5 to 2 eV in our tests of three dioxides.", "r²SCAN can choose the wrong magnetic order, or give one to a crystal that really has none."], "caution": "Some of these results are doubtful; see the notes after them.", "values": {"electron_mass_mₑ": 45, "electron_masses_by_direction_mₑ": {"in the ab plane": 30, "along c": "over 50"}, "electron_density_of_states_mass_mₑ": 25, "effective_density_of_conduction_states_at_300_K_per_cm3": 3.1e+21, "distance_to_the_next_conduction_band_of_its_spin_eV": 0.0, "hole_mass_mₑ": "over 50", "hole_masses_by_direction_mₑ": {"in the ab plane": 39, "along c": "over 50"}, "hole_density_of_states_mass_mₑ": 32, "effective_density_of_valence_states_at_300_K_per_cm3": 4.5e+21, "distance_to_the_next_valence_band_of_its_spin_eV": 0.0}, "structure": {"cell": {"a": 5.112, "c": 10.027}, "sites": [["K", "2a", 0, 0, 0], ["Np", "2c", "1/3", "2/3", 0.25], ["C", "2d", "1/3", "2/3", 0.75], ["O", "4f", "1/3", "2/3", 0.069], ["O", "6h", 0.8117, 0.6234, 0.25]], "relaxed_in": "r²SCAN", "starting_structure": "a calculated one, made by putting other elements into a structure from the Materials Project or the Crystallography Open Database and relaxing it with the learned potential PET-OMat"}, "ground_state": {"method": "r²SCAN", "program": "dft", "energy_above_hull_meV_per_atom": 0, "magnetic_order": "antiferromagnetic", "kind_of_order_is_decided_in_this_method": false}, "notes_on_the_results": {"notes": ["Electrons: 29.9 mₑ in the ab plane and 39000 along c, with a harmonic mean of 44.9. Their density-of-states mass, with all bands and valleys, is 24.8 mₑ. Two bands of one spin meet at the edge, to within 5 meV.", "Holes: 38.8 mₑ in the ab plane and 54000 along c, with a harmonic mean of 58. Their density-of-states mass, with all bands and valleys, is 31.7 mₑ. Two bands of one spin meet at the edge, to within 5 meV.", "The gap of these bands, 1.72 eV, is well under HSE06's, 4.02, so their edges may be other states than the real ones, or have other shapes.", "The magnetic cell is twice as large as the crystal's primitive cell. That folds the bands, so the next band can be the same one, brought from another wavevector.", "The remaining notes are on the crystal's structure and ground state.", "The magnetic order is undecided, since the lowest states are too close to rank with confidence.", "The gap depends on the order: in r²SCAN and on the same k-points, another state, with a net moment of 2.0 μB per formula unit, has a gap that is 0.12 eV narrower.", "In its magnetic order, a distortion strains the crystal by up to 0.3% and shifts atoms by up to 0.03 Å, which is averaged out in the structure that is given."], "on_the_method": {"known_error": "We have no test on magnets or on bands as narrow as its electrons' and holes', whose masses depend strongly on the functional, and whose real carriers often hop as small polarons."}}, "run_times": {"this_property": ["r²SCAN single point with band energies, 5 runs (32 atoms, 96 k-points, spin-polarised): from 49 s (bands at 2 k-points) to 2.9 min (bands at 320 k-points) on 16 vCPUs (AMD EPYC), summing to 9.3 min.", "BoltzTraP2, band interpolation and Boltzmann transport (32 atoms, 16 bands, 40 irreducible k-points): 5 s on 4 vCPUs (Intel Xeon).", "Together these used 2.5 vCPU-hours."]}}